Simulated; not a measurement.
{"formula": "MgPdAu2", "space_group": "P4/mmm", "property": "electron–phonon coupling and superconductivity", "method": {"name": "Harmonic phonons and their coupling to the electrons by linear response in r²SCAN, without spin–orbit coupling, and then the isotropic Eliashberg equations, with an assumed μ* of 0.13, the conventional value (arXiv:cond-mat/9604124), which we take at the phonons' root mean square energy", "program": "dft", "known_error": "In our tests on 39 superconductors it gave 0.3 to 5.5 times the measured transition temperature, and typically 1.3 times, on 20 its λ was typically 1.5 times the value inferred from experiment, and a few metals that hardly superconduct, or don't, got transitions of up to 12 K."}, "notes": ["The mesh of phonons stands for a supercell 12 Å wide. The electrons' smearing of 0.4 eV, with which the phonons were calculated, can hide a weak charge-density wave. For the sums over the Fermi surface, the phonons and their coupling were interpolated onto a much denser mesh.", "Spin–orbit coupling is left out, which may matter with Au.", "A transition temperature of zero means that none was found down to 0.1 K."], "caution": "Some of these results are doubtful; see the notes after them.", "values": {"electron_phonon_coupling_lambda": 0.13, "lambda_by_the_element_that_moves": {"Mg": 0.02, "Pd": 0.03, "Au": 0.09}, "three_lowest_branches_share_of_lambda_percent": 46, "most_strongly_coupled_share_of_the_zone_that_gives_half_of_lambda_percent": 32, "superconducting_temperature_K": 0.0, "superconducting_temperature_at_other_mu_star_K": {"0.10": 0, "0.16": 0}, "superconducting_temperature_anisotropic_K": 0.0, "sommerfeld_coefficient_with_phonon_enhancement_mJ_per_K2_per_mol_of_formula_units": 1.9, "states_of_both_spins_at_fermi_level_per_eV_per_atom": 0.18, "plasma_energy_eV": 5.7, "root_mean_square_fermi_speed_1e6_m_per_s": 1.05, "coupling_weighted_logarithmic_mean_phonon_energy_meV": 11, "coupling_weighted_root_mean_square_phonon_energy_meV": 15, "lambda_times_mean_square_phonon_energy_meV2": 29, "phonon_energy_below_which_half_of_lambda_lies_meV": 10, "highest_phonon_energy_meV": 33}, "structure": {"cell": {"a": 4.019, "c": 4.051}, "sites": [["Mg", "1a", 0, 0, 0], ["Pd", "1c", 0.5, 0.5, 0], ["Au", "2e", 0, 0.5, 0.5]], "relaxed_in": "r²SCAN", "starting_structure": "a calculated one from the Alexandria database"}, "ground_state": {"method": "r²SCAN", "program": "dft", "energy_above_hull_meV_per_atom": 0, "magnetic_order": "none"}, "notes_on_the_results": {"notes": ["With an eighth of the points on the mesh for the Fermi surface, λ comes out 3% lower. The full mesh's density of states is within 3% of the converged one. The phonons' own mesh wasn't refined. The phonons were calculated directly at none of the wavevectors that would double the primitive cell, so an instability there could be missed."]}, "run_times": {"this_property": ["r²SCAN single point (4 atoms, 128 k-points): 6 s on 4 vCPUs (Intel Xeon).", "r²SCAN relaxation (4 atoms, 588 k-points, 5 steps): 14 s on 4 vCPUs (Intel Xeon).", "r²SCAN relaxation (4 atoms, 3,168 k-points, 6 steps): 6 s on 16 vCPUs (AMD EPYC).", "r²SCAN DFPT electron–phonon coupling with its ground state, Boltzmann resistivity and Eliashberg equations (4 atoms, 9×9×9 k-mesh, 3×3×3 q-mesh, 20×20×20 fine k- and q-mesh): 2.8 min on 60 vCPUs (Intel Xeon).", "Together these used 2.8 vCPU-hours."]}}